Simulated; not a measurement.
{"formula": "K2MgPuO6", "space_group": "Fm-3m", "property": "Bader charges", "method": {"name": "r²SCAN, with Bader's analysis of the density", "program": "our DFT code", "known_error": "In our tests on over 100 crystals, our DFT code's and VASP's mean charges of an element differed by 0.01 e in the median, and by about 0.3 e at most, in perchlorates, where our DFT code's match a calculation with all the electrons."}, "notes": ["A Bader charge is not an oxidation state: in a salt it's usually smaller, and in an alloy it also counts how the atoms share the space.", "Our own script averages the atoms' charges, and gives any maximum of the density on a bond between two like atoms of a non-metal or metalloid to those atoms.", "The values leave out spin–orbit coupling.", "The remaining notes are on the crystal's structure and ground state.", "The ground state's two gaps alone don't show whether spin–orbit coupling has inverted the bands.", "Where empty 5f levels set the gap, that in r²SCAN can be far narrower than a hybrid functional's, and we haven't tested it against measurement.", "With spin–orbit coupling a gap in r²SCAN is usually too narrow, unless the bands are inverted, so it needn't be nearer the real one than the gap without."], "values": {"mean_charges_e": {"K": 0.85, "Mg": 1.77, "Pu": 2.81, "O": -1.05}, "mean_basin_volumes_Å3": {"K": 16.7, "Mg": 4.9, "Pu": 12.2, "O": 14.2}}, "structure": {"cell": {"a": 8.157}, "sites": [["K", "8c", 0.25, 0.25, 0.25], ["Mg", "4a", 0, 0, 0], ["Pu", "4b", 0.5, 0.5, 0.5], ["O", "24e", 0.2591, 0, 0]], "relaxed_in": "r²SCAN", "starting_structure": "a calculated one from the Alexandria database"}, "ground_state": {"method": "r²SCAN", "program": "our DFT code", "energy_above_hull_meV_per_atom": 99, "magnetic_order": "none"}, "run_times": {"this_property": ["Our DFT code, r²SCAN single point with Bader charges (10 atoms, 7×7×7 k-mesh): 13 s on 4 vCPUs (Intel Xeon)."]}}